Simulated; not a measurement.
{"formula": "Ca2PdAu3Al4", "space_group": "P-4m2", "property": "Mössbauer parameters", "of": {"nucleus": "197Au"}, "method": {"name": "r²SCAN", "program": "dft", "known_error": "Those of linear gold(I) were 11 to 38% too small, and those of square-planar gold(III) up to 1.9 mm/s off, most of all where the measured one is near zero."}, "notes": ["Spin–orbit coupling is left out, which can move the gradients at and beside Au. In our tests it moved some heavy elements' by next to nothing, and Bi's in Bi₂Se₃ by over half.", "The line was fitted to shifts from −1.47 to +2.45 mm/s, so one outside that range may be further off."], "caution": "Some of these results are doubtful; see the notes after them.", "values": {"sites": {"Au1": {"isomer_shift_mm_per_s": null, "quadrupole_splitting_mm_per_s": 0.88, "Vzz_1e21_V_per_m2": 8.27, "asymmetry": 0, "Vzz_axis": "along c"}, "Au2": {"isomer_shift_mm_per_s": null, "quadrupole_splitting_mm_per_s": 0.04}}}, "structure": {"cell": {"a": 4.341, "c": 10.486}, "sites": [["Ca", "2g", 0, 0.5, 0.248], ["Pd", "1a", 0, 0, 0], ["Au", "1b", 0.5, 0.5, 0], ["Au", "2g", 0, 0.5, 0.6363], ["Al", "1c", 0.5, 0.5, 0.5], ["Al", "1d", 0, 0, 0.5], ["Al", "2g", 0, 0.5, 0.8768]], "relaxed_in": "r²SCAN", "starting_structure": "a calculated one from the Alexandria database"}, "ground_state": {"method": "r²SCAN", "program": "dft", "energy_above_hull_meV_per_atom": 34, "magnetic_order": "none"}, "notes_on_the_results": {"notes": ["The parameters are for atoms at rest. Velocities are for the γ ray of 77.3 keV. The splitting has the sign of eQVzz, for the ground level's tabulated quadrupole moment Q of +547 mb (Stone, IAEA, INDC(NDS)-0833, 2021). A site's number counts its element's sites in the structure's order.", "At Au1 the isomer shift comes out as +4.88 mm/s.", "At Au2 the isomer shift comes out as +5.84 mm/s.", "At Au2, a coarser mesh of k-points changes the quadrupole splitting by 0.02 mm/s.", "At Au2 the asymmetry is so near 1 that the quadrupole splitting and Vzz have no sign.", "So its gradient, in 10²¹ V/m², isn't given as a value: Vzz = ±0.35 and η = 0.99.", "By Löwdin's projections in the DFT code, Au1's d orbitals hold 9.59 electrons, and dxy + dx²−y² − (dxz + dyz)/2 − dz² is −0.02, with z along the axis of Vzz; Au2's d orbitals hold 9.57 electrons, and dxy + dx²−y² − (dxz + dyz)/2 − dz² is 0.00, with z along the axis of Vzz. These counts move charge from anions to cations, so they compare only between sites with like neighbours, and to about 0.03 electron. A positive imbalance makes Vzz more positive, but uneven p orbitals, which aren't counted, often outweigh it.", "The isomer shift is against a source in Pt, from the density at the nucleus by a straight line that is fitted to the measured shifts of 12 sites. It misses those by nearly a fifth of their range, so the shift isn't given as a value."]}, "run_times": {"this_property": ["r²SCAN single point with electric field gradients (10 atoms, 1,960 k-points): 1.7 min on 4 vCPUs (Intel Xeon).", "r²SCAN single point with electric field gradients on a coarser k-mesh as a check (10 atoms, 968 k-points): 80 s on 4 vCPUs (Intel Xeon).", "r²SCAN single point (10 atoms, 432 k-points): 26 s on 4 vCPUs (AMD EPYC).", "Together these used 14 vCPU-minutes."]}}